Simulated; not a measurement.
{"formula": "BiNiRhO6", "space_group": "P4_2nm", "property": "relaxed structure and formation energy", "method": {"name": "r²SCAN+U (U = 2.4 eV on Ni)", "program": "dft", "known_error": "On oxides and halides with a U in our tests, it missed measured formation enthalpies by 0.03 eV per atom and volumes by 1% on average. Its competing phases and elements may have used any of our builds. Put on one zero, their energies agreed within 0.13 meV per atom in nine of ten, but about one magnetic run in fifty ended in another state."}, "notes": ["A learned potential took the relaxation's first steps, and DFT finished it. No distortion of lower symmetry was looked for, except any that an order of spins or orbitals brings, so the crystal may be unstable against one.", "The values with spin–orbit coupling rest on a further run, with no atom moved and the spins started along c. All the others leave it out. In our tests on four compounds of Pb, formation energies lay 0.12 eV per atom below measured enthalpies on average without the coupling, and 0.03 below with it.", "The hull is built from a list of measured and predicted phases of these elements, in the same method. Most of those were relaxed by a learned potential and then loosely by DFT, which in a few left the potential's cell as it was.", "The energies of the metals with a U, and of O₂, F₂ and Cl₂, each have a shift that is fitted to measured formation enthalpies.", "A label such as O1 counts that element's sites, in the structure's order.", "The formation energy is relative to rhombohedral Bi, Ni's fitted energy, fcc Rh and O₂'s fitted energy.", "Our list of phases has no other structure of this formula, so none was compared.", "Its gap is called direct or indirect in the zone of the magnetic cell, which is twice as large as the crystal's primitive cell and folds its bands.", "The magnetic orders were compared without spin–orbit coupling, which is strong on Rh, and can change which is lowest.", "r²SCAN+U can choose the wrong magnetic order, or give one to a crystal that really has none."], "caution": "Some of these results are doubtful; see the notes after them.", "values": {"formation_energy_eV_per_atom": -0.98, "energy_above_hull_meV_per_atom": 55, "band_gap_eV": 0.38, "gap_is_direct": false, "least_direct_gap_eV": 0.46, "density_g_per_cm3": 7.51, "volume_Å3_per_atom": 11.46, "magnetic_order": "antiferromagnetic", "kind_of_order_is_decided_in_this_method": true, "net_moment_μB_per_formula_unit": 0.0, "formation_energy_with_spin_orbit_eV_per_atom": -0.929, "band_gap_with_spin_orbit_eV": 0.37, "dimensions_of_bonding": 3, "is_polar": true, "nearest_neighbours_Å": {"Rh–O": 1.93, "Ni–O": 2.01, "Bi–O": 2.1}, "neighbours": {"Bi": "6 O (2 at 2.10, 2 at 2.12 and 2 at 2.14 Å) [BiO₆ octahedron, angles 74 to 103°]", "Ni": "6 O (2 at 2.01, 2 at 2.02 and 2 at 2.04 Å) [NiO₆ octahedron, angles 73 to 102°]", "Rh": "6 O (2 at 1.93, 2 at 1.94 and 2 at 1.97 Å) [RhO₆ octahedron, angles 75 to 101°]", "O1": "1 Rh at 1.97 Å, 1 Ni at 2.02 Å and 1 Bi at 2.10 Å", "O2": "1 Rh at 1.94 Å, 1 Ni at 2.01 Å and 1 Bi at 2.14 Å", "O3": "1 Rh at 1.93 Å, 1 Ni at 2.04 Å and 1 Bi at 2.12 Å"}, "shortest_distances_of_other_pairs_Å": {"Bi–Ni": 3.15, "Bi–Rh": 3.16, "Ni–Rh": 3.2}, "lowest_mixture_of_other_formulas": [{"formula": "Bi3Rh3O11", "space_group": "Pn-3", "share_of_atoms": 0.63, "formation_energy_eV_per_atom": -1.202, "structure_is_by_analogy": true}, {"formula": "Ni7O8", "space_group": "Fm-3m", "share_of_atoms": 0.238, "formation_energy_eV_per_atom": -1.166, "structure_is_from": "our own calculations"}, {"formula": "O2", "share_of_atoms": 0.132}], "energy_above_that_mixture_meV_per_atom": 55}, "structure": {"cell": {"a": 4.659, "c": 9.504}, "sites": [["Bi", "2a", 0, 0, 0], ["Ni", "2a", 0, 0, 0.3312], ["Rh", "2a", 0, 0, 0.6675], ["O", "4c", 0.1818, 0.1818, 0.5024], ["O", "4c", 0.1952, 0.1952, 0.8199], ["O", "4c", 0.207, 0.207, 0.1712]], "relaxed_in": "r²SCAN+U (U = 2.4 eV on Ni)", "before_relaxation": {"source": "a calculated one from the Alexandria database", "space_group": "P4_2nm", "cell": {"a": 4.752, "c": 9.64}, "sites": [["Bi", "2a", 0, 0, 0], ["Ni", "2a", 0, 0, 0.3308], ["Rh", "2a", 0, 0, 0.6663], ["O", "4c", 0.1795, 0.1795, 0.5025], ["O", "4c", 0.1949, 0.1949, 0.8181], ["O", "4c", 0.2068, 0.2068, 0.1728]]}}, "notes_on_the_results": {"notes": ["Through its 6 O, Bi shares edges with 1 Ni and 1 Rh, and corners with 4 Ni and 4 Rh. Through its 6 O, Ni shares edges with 1 Bi and 1 Rh, and corners with 4 Bi and 4 Rh. Through its 6 O, Rh shares edges with 1 Bi and 1 Ni, and corners with 4 Bi and 4 Ni.", "Occupations of the d shells' natural orbitals, out of 1 for each spin, with U = 2.4 eV on Ni: Ni, majority 1.00, 0.99 × 2, 0.97 × 2 and minority 0.99, 0.98, 0.97, 0.16 × 2.", "The electrons with a U may settle in several states, and this is the lowest that a search found in this cell.", "Spin–orbit coupling changes the gap by at most a third, and on average narrows the direct gaps by under a third of the least one, so the bands are taken not to be inverted by it. Its band edges weren't searched for again with spin–orbit coupling, so its gap with that may be too wide.", "The crystal has moments on Rh, which has no U, and in our tests on such compounds the gap in r²SCAN+U was typically a third of HSE06's."]}, "run_times": {"relaxation_and_ground_state": ["The learned potential PET-OMat, first guess at the structure, which DFT may not use (18 atoms): 9 s on 4 vCPUs (AMD EPYC).", "r²SCAN+U single point, 12 runs: from 15 s (18 atoms, 128 k-points, light settings) to 43 s (18 atoms, 128 k-points, spin-polarised, light settings) on 4 vCPUs (AMD EPYC), summing to 6.1 min.", "r²SCAN+U single point, 14 runs (spin-polarised): from 16 s (36 atoms, 75 k-points, light settings) to 98 s (36 atoms, 128 k-points) on 16 vCPUs, summing to 7.8 min.", "r²SCAN+U search for the lowest filling of the orbitals, 2 runs (spin-polarised, light settings): 39 s (36 atoms, 9 k-points) and 48 s (18 atoms, 18 k-points) on 4 vCPUs (AMD EPYC).", "r²SCAN+U relaxation, 7 runs: from 22 s (18 atoms, 192 k-points, 7 steps) to 66 s (36 atoms, 54 k-points, spin-polarised, 6 steps) on 16 vCPUs (AMD EPYC), summing to 5.4 min.", "r²SCAN+U single point with band energies, 4 runs (36 atoms, spin-polarised): from 27 s (32 k-points, bands at 13 k-points) to 60 s (128 k-points, bands at 35 k-points) on 16 vCPUs (AMD EPYC), summing to 2.9 min.", "r²SCAN+U+SOC single point with band energies (36 atoms, 32 k-points, bands at 13 k-points): 5.5 min on 16 vCPUs (AMD EPYC).", "Together these used 6.3 vCPU-hours."]}}